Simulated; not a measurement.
{"formula": "CaYCuTeS2", "space_group": "Cmcm", "property": "spin–orbit splittings at the band edges", "method": {"name": "r²SCAN with spin–orbit coupling", "program": "dft", "known_error": "In our tests on 11 semiconductors with no atom heavier than tellurium, r²SCAN's split-off energies were typically 5% under the measured ones (in Carrier and Wei, arXiv:cond-mat/0403409), while its gaps are usually too narrow, and its spin splittings have had only one test against measurement (Sakano et al., arXiv:1205.3005)."}, "notes": ["The bands, and so the gap, were made self-consistent with spin–orbit coupling, with no atom moved.", "The crystal has an inversion, which with time reversal keeps every level twofold, so no band's spins are split.", "Coordinates of k are in the reciprocal axes of the conventional cell.", "The remaining notes are on the crystal's structure and ground state.", "r²SCAN puts Cu's and Ag's filled d levels too high, so such a compound's gap is typically 0.6 to 1.1 eV too narrow, and can close."], "values": {"r²SCAN_gap_without_the_coupling_eV": 0.82, "r²SCAN_gap_with_the_coupling_eV": 0.78, "valence_top_at": "zone-boundary point k = (0, 1, 0)", "conduction_bottom_at": "zone-boundary point k = (0, 1, 0)", "valence_spin_splitting_meV": 0, "valence_spin_splitting_coefficient_α_eV_Å": 0, "conduction_spin_splitting_meV": 0, "conduction_spin_splitting_coefficient_α_eV_Å": 0}, "structure": {"cell": {"a": 3.942, "b": 13.579, "c": 10.979}, "sites": [["Ca", "4c", 0, 0.2062, 0.25], ["Y", "4a", 0, 0, 0], ["Cu", "4c", 0, 0.5173, 0.25], ["Te", "4c", 0, 0.8916, 0.25], ["S", "8f", 0, 0.3774, 0.5851]], "relaxed_in": "r²SCAN", "starting_structure": "a calculated one from the Open Quantum Materials Database"}, "ground_state": {"method": "r²SCAN", "program": "dft", "energy_above_hull_meV_per_atom": 65, "magnetic_order": "none"}, "notes_on_the_results": {"notes": ["Without the coupling, neither edge is a threefold level that lies clear of the other bands, so no split-off energy is given."]}, "run_times": {"this_property": ["r²SCAN+SOC single point with band energies (12 atoms, 81 k-points, with a search for the band edges over many further k-points): 20 s on 16 vCPUs (AMD EPYC)."]}}